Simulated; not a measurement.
{"formula": "Sc2CF2", "space_group": "P-3m1", "property": "point defect", "of": {"defect": "interstitial Sc"}, "method": {"name": "DD-RSH-CAM supercell at one k-point, with the atoms held where r²SCAN+rVV10 left them after a search in PBEsol, and corrected for its size", "program": "VASP 6.6.1, with our DFT code for the band gap and the permittivities, and pydefect 0.10.1 for the correction"}, "notes": ["Charges from +3 to +1 were calculated, in a supercell of 90 atoms whose images lie 9.9 Å apart. There, at one mean-value k-point, away from Γ, VASP relaxed nine defect structures with PBEsol, and then, with r²SCAN+rVV10, the best at each charge that the defect held. A relaxation stops, often at its first step in the second functional, once it is predicted to gain under 4 meV more in the first or 8 meV in the second, and that gain is counted. One that runs out of steps may have up to 50 meV left. The size correction (after Kumagai and Oba) uses a static permittivity of 10 to 31 by axis.", "VASP then ran DD-RSH-CAM on four of the defect's structures and on the perfect cell, with the atoms held. Those are the states that were stable in r²SCAN or might become so, with any other spin that lay lowest in PBEsol but that neither of the two could hold, and the hybrid hasn't tested any other charge. The valence-band top is the perfect cell's highest level, moved by r²SCAN's step from its k-point to the true top, and the gap of 2.2 eV is DD-RSH-CAM's by our DFT code. DD-RSH-CAM's share of exact exchange falls from 100% at short range to 15% at long range, which is the inverse of the crystal's electronic permittivity, and is half way between at 0.3 Å.", "Only its likeliest places were calculated, so a lower one may have been missed.", "The remaining notes are on the crystal's structure and ground state.", "The gap in r²SCAN+rVV10 is typically 20 to 30% too narrow, by our tests."], "caution": "Some of these results are doubtful; see the notes after them.", "structure": {"cell": {"a": 3.302, "c": 6.435}, "sites": [["Sc", "2d", "1/3", "2/3", 0.1954], ["C", "1a", 0, 0, 0], ["F", "2d", "1/3", "2/3", 0.6367]], "relaxed_in": "r²SCAN+rVV10", "starting_structure": "a calculated one from the Open Quantum Materials Database"}, "values": {"stable_charges": null, "transition_levels": null}, "ground_state": {"method": "r²SCAN+rVV10", "program": "our DFT code", "energy_above_hull_meV_per_atom": 0, "magnetic_order": "none"}, "notes_on_the_results": {"notes": ["Its levels in DD-RSH-CAM aren't settled, since at a charge of +1 a carrier has a wide orbital, which in so small a cell gains up to 0.3 eV too much by exchange with itself.", "Counting from the valence-band top, the study from r²SCAN+rVV10's energies, in HSE06's gap of 1.9 eV, has (+3/+2) at 1.13 eV; (+2/+1) at 1.50 eV; (+1/0) not settled. That puts (+3/+2) 0.72 eV and (+2/+1) 0.35 eV below HSE06's conduction-band bottom.", "These further numbers aren't settled. By DD-RSH-CAM's own states, at +3, +2 and +1, (+3/+2) lies 0.83 eV below the conduction-band bottom, and (+2/+1) lies 0.02 eV below the conduction-band bottom. The energy of so spread an electron depends on the cell. At its one k-point, the perfect crystal's lowest empty level lies 0.40 eV above the conduction-band bottom, and the electron gains up to 0.27 eV by exchange with itself."], "on_the_method": {"known_error": "This sort of defect wasn't checked systematically, but donors' levels deeper than 0.1 eV were 0.4 eV from measured ones on average, and anion vacancies' 0.2 eV."}}, "run_times": {"this_property": ["Our DFT code, r²SCAN DFPT permittivity and Born charges with their ground state (5 atoms, 288 k-points, further k-points of its own for the field's response): 26 s on 4 vCPUs (AMD EPYC).", "Our DFT code, RPA@r²SCAN dielectric matrix at one q-point with its ground state (5 atoms, 9 k-points, 545 empty bands, 150 eV screening cutoff): 4 s on 4 vCPUs (AMD EPYC).", "Our DFT code, DD-RSH-CAM single point (5 atoms, 288 k-points): 28 s on 16 vCPUs (Intel Xeon).", "Our DFT code, DD-RSH-CAM's screened stand-in single point with band energies (5 atoms, 288 k-points, bands at 1 k-point): 14 s on 16 vCPUs (AMD EPYC).", "Our DFT code, r²SCAN single point, 2 runs (5 atoms): 3 s (726 k-points) and 4 s (196 k-points) on 4 vCPUs (AMD EPYC).", "Our DFT code, r²SCAN single point with band energies, 2 runs (5 atoms, 196 k-points): 3 s (bands at 132 k-points) and 4 s (bands at 22 k-points) on 4 vCPUs (AMD EPYC).", "Our DFT code, HSE06 single point with band energies (5 atoms, 288 k-points, bands at 1 k-point): 20 s on 16 vCPUs (Intel Xeon).", "Our DFT code, r²SCAN single point with band energies (5 atoms, 375 k-points, bands at 4 k-points): 6 s on 4 vCPUs (Intel Xeon).", "Our DFT code, r²SCAN DFPT Γ-point phonons, permittivity and Born charges with their ground state (5 atoms, 288 k-points, further k-points of its own for the field's response): 47 s on 4 vCPUs (Intel Xeon).", "pydefect, finite-size charge corrections, 22 runs: 2 to 7 s each on 4 vCPUs, summing to 66 s.", "Its runs, timed or not, include those on the perfect crystal, and the semilocal search for the defect's structures."]}}